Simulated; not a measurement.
{"formula": "Pb4V2O4(Se2O5)(SeO3)4", "space_group": "Fdd2", "property": "relaxed structure and ground state", "method": {"name": "r²SCANh", "program": "dft", "in_general": "The crystal is relaxed with density functional theory in a plane-wave PAW code, using r²SCANh, a hybrid of r²SCAN with a tenth of exact exchange, with spin. DFT starts from a learned potential's guess (PET-MAD or PET-OMat) where that lies near the starting structure, and from the starting structure too where the guess goes far. A few collinear magnetic orders are tried wherever a moment survives, and the relaxation keeps the starting symmetry unless such an order lowers it. All this is at 0 K, for perfectly ordered crystals, without zero-point energy, spin–orbit coupling, a Hubbard U or long-range dispersion forces. Here r²SCAN relaxes each crystal first and searches its magnetic orders. r²SCANh then relaxes it again on a coarser k-mesh, and its energy is corrected to the usual mesh by the change that r²SCAN shows between the two. That leaves an error of about 2 meV per atom in an insulator, and up to 20 in a metal. Where both functionals give a crystal no moments and a gap of over 0.15 eV, and r²SCAN shows that the coarser mesh displaces its structure, that is corrected in the same way.", "caveats": ["Spin–orbit coupling, which is left out, may narrow this gap. In our tests on 186 insulators with lead, pooled over methods from PBE and r²SCAN to hybrids and G₀W₀, it took 0.3 eV off the gap in the median, and up to 1.4."]}, "values": {"volume_Å3_per_atom": 15.24, "density_g_per_cm3": 5.75, "band_gap_eV": 3.37, "least_direct_gap_eV": 3.38, "magnetic_order": "none"}, "structure": {"cell": {"a": 12.304, "b": 25.003, "c": 13.08}, "sites": [["Pb", "16b", 0.1053, 0.2101, 0], ["Pb", "16b", 0.1165, 0.1306, 0.7163], ["V", "16b", 0.1105, 0.1324, 0.2565], ["Se", "16b", 0.0971, 0.0602, 0.9581], ["Se", "16b", 0.1071, 0.449, 0.7256], ["Se", "16b", 0.1185, 0.0288, 0.5078], ["O", "8a", 0, 0, 0.4457], ["O", "16b", 0.0138, 0.4266, 0.533], ["O", "16b", 0.0277, 0.4037, 0.7903], ["O", "16b", 0.0467, 0.207, 0.5632], ["O", "16b", 0.0456, 0.0587, 0.8387], ["O", "16b", 0.0604, 0.0561, 0.6112], ["O", "16b", 0.0645, 0.1668, 0.1606], ["O", "16b", 0.0702, 0.2249, 0.8042], ["O", "16b", 0.0736, 0.1563, 0.3948], ["O", "16b", 0.0736, 0.3299, 0.4652], ["O", "16b", 0.0861, 0.3698, 0.2049]], "relaxed_in": "r²SCANh", "starting_structure": "a measured one from the Crystallography Open Database", "before_relaxation": {"space_group": "Fdd2", "cell": {"a": 12.215, "b": 25.029, "c": 13.015}, "sites": [["Pb", "16b", 0.1076, 0.2117, 0], ["Pb", "16b", 0.1216, 0.1295, 0.722], ["V", "16b", 0.1074, 0.1321, 0.2568], ["Se", "16b", 0.0979, 0.0598, 0.9608], ["Se", "16b", 0.1096, 0.4501, 0.7256], ["Se", "16b", 0.118, 0.0287, 0.5089], ["O", "8a", 0, 0, 0.4459], ["O", "16b", 0.0154, 0.427, 0.5333], ["O", "16b", 0.0303, 0.4059, 0.7921], ["O", "16b", 0.0435, 0.2107, 0.5601], ["O", "16b", 0.0477, 0.0562, 0.8403], ["O", "16b", 0.0582, 0.0557, 0.6135], ["O", "16b", 0.0593, 0.1678, 0.1602], ["O", "16b", 0.0693, 0.2258, 0.8046], ["O", "16b", 0.0697, 0.1571, 0.3961], ["O", "16b", 0.0772, 0.3317, 0.4604], ["O", "16b", 0.0874, 0.3697, 0.2046]]}}, "measured": ["Measured at an unlisted temperature: a = 12.215 Å, b = 25.029 Å and c = 13.015 Å (Yeon et al., Inorganic Chemistry, 2011; COD 4327891). The relaxed volume is 1.1% larger. In the measured cell, the relaxed fractional coordinates put every atom within 0.12 Å of its measured place."], "notes_on_the_results": {"notes": ["Relaxed Pb₄V₂O₄(Se₂O₅)(SeO₃)₄: space group Fdd2, 66 atoms in the primitive cell, 15.24 Å³ per atom, 5.75 g/cm³", "Neighbours: Pb1 and Pb2 have 7 O at 2.41 to 2.99 Å [more O from 3.14 Å]. V has 5 O (2 at 1.62 to 1.64 and 3 at 1.93 to 1.97 Å, the nearest two 110° apart). Se1, Se2 and Se3 have 3 O at 1.66 to 1.82 Å [SeO₃ trigonal pyramid]. O1 has 2 Se at 1.82 Å (127° apart). O2 has 1 Se at 1.71 Å and 1 V at 1.93 Å (Se–O–V 130°). O3 and O9 have 1 Se at 1.72 to 1.73 Å, 1 V at 1.96 to 1.97 Å (Se–O–V 130 to 133°) and 1 Pb at 2.71 to 2.87 Å. O4 and O8 have 1 Se at 1.66 Å and 2 Pb at 2.62 to 2.91 Å. O5 has 1 Se at 1.69 Å and 3 Pb (1 at 2.56, 1 at 2.66 and 1 at 2.99 Å). O6 has 1 Se at 1.68 Å and 1 Pb at 2.41 Å (Se–O–Pb 131°). O7 and O10 have 1 V at 1.62 to 1.64 Å and 1 Pb at 2.42 to 2.46 Å (V–O–Pb 135 to 147°). O11 has 1 Se at 1.70 Å and 2 Pb at 2.44 and 2.50 Å. The shortest Pb–V distance is 3.80 Å and Pb–Pb 3.96 Å.", "DFT ends in this structure both from the starting structure and from a learned potential's guess. Those two relaxations were in r²SCAN, from whose result r²SCANh went on.", "Formation energy: −1.342 eV per atom, from fcc Pb (space group Fm-3m), bcc V (space group Im-3m), trigonal Se (space group P3_121) and O₂ molecules.", "Magnetism: no moments.", "r²SCAN had relaxed the crystal to 15.29 Å³ per atom.", "Band gap (r²SCANh): 3.37 eV, indirect, from Γ to a point near k = (0.6, 0, 0). The least direct gap is 3.38 eV, at Γ. Spin–orbit coupling, which is left out, may narrow this gap. In our tests on 186 insulators with lead, pooled over methods from PBE and r²SCAN to hybrids and G₀W₀, it took 0.3 eV off the gap in the median, and up to 1.4. On this structure r²SCAN's gap is 2.60 eV, and direct. Here k is in the reciprocal axes of the conventional cell."]}, "run_times": {"this_calculation": ["The learned potential PET-OMat, first guess at the structure, which DFT may not use (66 atoms): 19 s on 4 vCPUs (Intel Xeon).", "r²SCAN single point, 4 runs (66 atoms): from 51 s (9 k-points, spin-polarised) to 67 s (45 k-points) on 16 vCPUs (Intel Xeon), summing to 3.8 min.", "r²SCAN single point (66 atoms, 9 k-points): 35 s on 4 vCPUs (Intel Xeon).", "r²SCAN relaxation, 2 runs (66 atoms, 9 k-points): 40 s (9 steps) and 77 s (8 steps) on 16 vCPUs.", "r²SCANh relaxation (66 atoms, 9 k-points, 9 steps): 2.8 min on 32 vCPUs (AMD EPYC).", "r²SCAN single point with band energies, 2 runs (66 atoms, 9 k-points): 26 s (bands at 11 k-points) and 75 s (bands at 42 k-points) on 16 vCPUs (AMD EPYC).", "r²SCANh single point with band energies (66 atoms, 9 k-points, bands at 1 k-point): 3.0 min on 32 vCPUs (Intel Xeon).", "Together these used 5.2 vCPU-hours."]}}